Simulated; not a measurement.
{"material": "amorphous SiO₂/largely crystalline HfO₂ with an oxide layer of 50% Ba and 50% Dy", "family": "dipole layers between amorphous silica and largely crystalline hafnia", "design": {"dopant": "Dy", "codopant": "Ba", "share": 50}, "added_cations_1e14_per_cm2": {"Ba": 3.63, "Dy": 3.63}, "method": "Learned potentials made this structure. NEP89 quenched the two films, and PET-MAD relaxed them, and then, with every mass set to 25 u, melted the middle of the stack at 5000 K, held it at 3200 K for 4.5 ps, cooled it to 1400 K in 9 ps and then to 100 K, and relaxed it. r²SCAN in our DFT code at 500 eV (PAW, Γ point, dipole correction) then relaxed it for up to 12 steps, towards 0.12 eV/Å. Atoms tagged 0 stayed where the potentials put them, and those tagged 2 moved as one body. The undoped stacks' and crystalline oxides' values were calculated beforehand in our DFT code, with the same PAW files. A threshold shift is the vacuum step of a blank, which is the same stack with a layer of HfO₂, less this stack's. The learned potential is poor for open 4f shells, so it melted Y in place of Dy, and only the DFT relaxation tells the two apart. There Dy is trivalent, with its 4f electrons held in the core, so their levels are left out of the gap.", "check_against_measurements": "This method missed its check: for six elements, differences between mean shifts were 0.32 V off, where 0.25 was allowed and predicting no change gives 0.44. That supports a large change's direction, and not its size. The other quantities are unchecked. No measured shift was compared for Ba. Measured with Dy alone, in other stacks: about −0.25 V from a 1 nm cap, of which an unknown share reached the interface (Van Elshocht et al., Journal of Vacuum Science and Technology B 27, 209, 2009).", "limits": "There is no silicon channel, gate metal or fixed charge, and the layer was put at the interface by hand. The potentials have no explicit long-range electrostatics. PET-MAD's energies favour large dipoles more than r²SCAN's do, so it probably exaggerates differences between layers. The slab's free faces can set its gap. The melt's height is fixed by an assumed volume for each oxide, which the added thickness mostly repeats.", "note": "This is one small glass. Its step scatters from glass to glass by 0.6 to 1.2 V, depending on the layer, so only the mean of many is a prediction. A state's shares are as our DFT code divides it among the atoms, and another division would give other shares.", "caution": "Some of these results are doubtful; see the notes after them.", "zero_of_the_shifts": "The blank only adds HfO₂ to HfO₂, which should shift nothing, yet its vacuum step lies 0.26 ± 0.05 V from that of the stack with no layer, for an unknown cause. So the zero of these shifts is unsure by about that much, and those from the blank were mostly more negative than the measured ones.", "threshold_shift_of_all_cells_V": {"mean": -0.98, "standard_error": 0.08, "cells": 128, "mean_from_the_stack_with_no_layer": -0.715}, "r2SCAN": {"vacuum_step_hafnia_less_silica_eV": 1.501, "slab_gap_eV": 2.692, "highest_filled_state_shares": {"Si": 0.0, "O": 0.96, "Hf": 0.04, "Dy": 0.0, "Ba": 0.0}, "lowest_empty_state_shares": {"Si": 0.31, "O": 0.67, "Hf": 0.0, "Dy": 0.0, "Ba": 0.02}, "threshold_shift_V": -2.748, "largest_force_left_eV_per_angstrom": 0.094, "dopants": {"Ba": {"effective_coordination_number": 5.27, "oxygen_bond_angstrom": 2.737, "share_of_its_oxygens_on_Si": 0.67, "share_of_its_oxygens_on_Hf": 0.38}, "Dy": {"effective_coordination_number": 5.79, "oxygen_bond_angstrom": 2.304, "share_of_its_oxygens_on_Si": 0.5, "share_of_its_oxygens_on_Hf": 0.61}}, "Si_O_Si_bridges": 42, "oxygens_on_one_Si": 12, "O_O_bonds": 0}, "structure_from_the_learned_potentials": {"cell_angstrom": [10.5, 10.5, 29.0], "elements": "Si O O O O O O Si O Si O O Si O Si Si O O O O O O O Si O Si Si Si O Si O O Si O Si O O O Si Si O O O O O O Si Si O O O O O O Si Si O O O O O Si Si O O O O Si O Si O Si Hf O O Hf O O Hf Hf Hf O O Hf O O Hf O O O O O O Hf Hf O O Hf O O O O O O O O Hf O O Hf O O Hf Hf O O Hf O O O O O O Hf O Hf O O O Hf O O O Hf Hf Hf Hf O O O O O Hf Hf O O Dy O O O Ba Dy O Ba Dy Ba O Ba O O Dy O", "tags": "111010101010111010011001010101100011111010010110000111001101001101000001211112221112221121212212111211121112221221221211222121111212212121212222111111111111111111", "positions_angstrom": [[8.432, 3.279, 11.138], [2.71, 10.169, 11.098], [0.174, 9.376, 11.397], [4.388, 4.452, 5.963], [8.139, 6.409, 14.624], [7.135, 4.186, 5.896], [1.126, 1.733, 11.4], [8.097, 5.47, 6.271], [7.641, 2.935, 12.44], [2.338, 1.19, 5.707], [6.361, 1.132, 9.701], [5.652, 2.505, 7.34], [5.76, 7.572, 9.537], [7.182, 6.773, 9.584], [2.501, 6.867, 13.048], [0.326, 8.301, 8.332], [8.736, 7.798, 12.236], [5.387, 7.601, 7.94], [7.51, 8.94, 6.874], [8.119, 9.912, 10.883], [4.746, 4.45, 12.018], [2.685, 3.723, 7.675], [7.8, 0.941, 7.464], [0.067, 2.523, 10.473], [9.202, 10.196, 5.318], [6.544, 10.393, 10.782], [0.176, 9.542, 5.65], [5.125, 5.99, 12.023], [9.549, 5.746, 5.57], [2.711, 1.288, 11.187], [1.865, 5.436, 12.726], [5.148, 8.707, 5.678], [6.307, 1.23, 8.112], [0.181, 9.492, 7.264], [1.66, 8.97, 10.866], [6.807, 2.583, 14.981], [9.602, 8.155, 9.446], [4.775, 6.623, 10.464], [7.336, 5.28, 8.976], [5.132, 10.328, 5.935], [10.042, 3.879, 11.263], [1.743, 5.409, 5.735], [5.978, 4.854, 8.177], [4.167, 6.89, 13.017], [0.517, 6.892, 7.542], [3.163, 1.903, 9.691], [3.965, 4.546, 16.022], [0.481, 6.482, 5.968], [0.49, 7.967, 5.182], [2.345, 2.781, 5.249], [3.814, 0.568, 5.389], [5.802, 9.045, 10.184], [2.17, 7.625, 11.565], [9.068, 1.939, 10.327], [2.765, 4.144, 6.105], [6.256, 7.944, 6.61], [7.619, 4.22, 10.122], [6.651, 8.404, 14.009], [8.501, 5.274, 7.846], [6.024, 0.466, 12.162], [6.557, 0.323, 5.272], [7.849, 10.387, 6.203], [7.563, 7.247, 13.338], [1.636, 8.561, 9.269], [1.267, 0.123, 5.077], [0.851, 2.855, 9.094], [5.297, 0.058, 7.56], [2.272, 2.344, 8.42], [1.971, 1.234, 7.29], [5.749, 4.013, 6.786], [7.004, 6.656, 5.991], [9.22, 8.731, 10.968], [10.128, 2.233, 23.487], [2.138, 6.365, 17.98], [7.423, 4.219, 20.023], [5.526, 4.768, 18.465], [9.848, 9.902, 19.09], [3.73, 3.982, 23.914], [2.288, 7.481, 22.392], [4.879, 5.73, 23.48], [1.843, 0.515, 17.011], [6.649, 3.355, 17.53], [3.846, 4.067, 17.602], [10.126, 5.732, 23.496], [6.128, 5.731, 21.895], [6.17, 0.48, 23.862], [3.067, 2.294, 19.385], [2.3, 4.015, 20.198], [8.979, 7.484, 23.923], [1.869, 9.205, 17.902], [8.982, 0.489, 23.922], [2.156, 0.52, 20.141], [8.98, 3.981, 23.918], [4.877, 9.228, 23.486], [0.976, 9.226, 19.805], [0.878, 9.226, 21.911], [7.339, 8.862, 18.15], [10.188, 2.972, 17.72], [6.67, 0.875, 17.75], [0.921, 3.984, 23.86], [2.258, 7.58, 20.241], [1.576, 2.429, 17.987], [10.18, 4.648, 18.951], [3.406, 9.229, 22.098], [7.434, 7.425, 20.327], [5.407, 5.373, 16.174], [3.61, 7.849, 18.225], [8.657, 2.234, 22.098], [0.922, 0.483, 23.86], [7.543, 7.483, 22.389], [9.759, 3.976, 16.073], [3.73, 7.481, 23.913], [10.129, 9.232, 23.498], [1.296, 5.779, 19.66], [8.656, 9.235, 22.111], [3.402, 5.731, 22.097], [8.598, 10.465, 17.685], [0.885, 2.232, 21.905], [5.039, 6.636, 18.862], [7.184, 0.383, 20.271], [0.876, 5.736, 21.909], [3.409, 2.23, 22.104], [6.171, 3.988, 23.861], [6.937, 2.224, 19.438], [3.731, 0.479, 23.917], [8.544, 5.973, 19.469], [3.725, 1.239, 17.618], [8.805, 1.987, 18.678], [2.624, 5.162, 15.425], [7.544, 0.484, 22.394], [10.231, 7.158, 19.568], [8.655, 5.734, 22.108], [6.17, 7.477, 23.856], [5.409, 1.757, 16.435], [7.541, 3.984, 22.389], [6.305, 9.088, 19.809], [4.877, 2.231, 23.493], [7.674, 5.961, 17.678], [6.131, 2.237, 21.91], [10.325, 1.016, 16.724], [0.92, 7.483, 23.87], [6.131, 9.227, 21.904], [2.292, 3.98, 22.388], [2.294, 0.48, 22.39], [4.998, 2.974, 19.546], [4.544, 8.265, 16.461], [7.608, 4.431, 15.779], [3.477, 1.893, 12.408], [4.223, 3.142, 15.155], [6.663, 6.259, 12.394], [2.343, 5.335, 10.231], [5.496, 2.556, 13.124], [2.437, 0.204, 15.225], [0.568, 6.675, 15.996], [6.878, 7.812, 16.333], [1.698, 3.179, 14.073], [5.381, 0.39, 15.046], [7.991, 0.297, 13.997], [4.471, 9.29, 19.282], [2.111, 7.869, 14.217], [4.008, 9.256, 14.646], [8.525, 9.377, 16.002]]}, "structure_after_r2SCAN": {"cell_angstrom": [10.5, 10.5, 29.0], "elements": "Si O O O O O O Si O Si O O Si O Si Si O O O O O O O Si O Si Si Si O Si O O Si O Si O O O Si Si O O O O O O Si Si O O O O O O Si Si O O O O O Si Si O O O O Si O Si O Si Hf O O Hf O O Hf Hf Hf O O Hf O O Hf O O O O O O Hf Hf O O Hf O O O O O O O O Hf O O Hf O O Hf Hf O O Hf O O O O O O Hf O Hf O O O Hf O O O Hf Hf Hf Hf O O O O O Hf Hf O O Dy O O O Ba Dy O Ba Dy Ba O Ba O O Dy O", "tags": "111010101010111010011001010101100011111010010110000111001101001101000001211112221112221121212212111211121112221221221211222121111212212121212222111111111111111111", "positions_angstrom": [[8.468, 3.257, 11.046], [2.77, 10.229, 11.062], [0.246, 9.451, 11.306], [4.388, 4.452, 5.963], [8.459, 6.538, 14.474], [7.135, 4.186, 5.896], [1.185, 1.79, 11.395], [8.097, 5.47, 6.271], [7.674, 2.835, 12.305], [2.338, 1.19, 5.707], [6.375, 1.135, 9.697], [5.652, 2.505, 7.34], [5.802, 7.571, 9.524], [7.233, 6.792, 9.53], [2.7, 7.052, 13.068], [0.326, 8.301, 8.332], [8.873, 7.809, 12.096], [5.387, 7.601, 7.94], [7.51, 8.94, 6.874], [8.162, 9.964, 10.856], [4.835, 4.514, 12.044], [2.685, 3.723, 7.675], [7.8, 0.941, 7.464], [0.107, 2.525, 10.455], [9.202, 10.196, 5.318], [6.568, 10.382, 10.771], [0.176, 9.542, 5.65], [5.275, 6.037, 12.03], [9.549, 5.746, 5.57], [2.772, 1.34, 11.188], [1.987, 5.625, 12.872], [5.148, 8.707, 5.678], [6.307, 1.23, 8.112], [0.181, 9.492, 7.264], [1.742, 9.004, 10.824], [7.292, 2.728, 14.855], [9.59, 8.205, 9.391], [4.875, 6.604, 10.455], [7.34, 5.287, 8.966], [5.132, 10.328, 5.935], [10.048, 3.883, 11.21], [1.743, 5.409, 5.735], [5.978, 4.854, 8.177], [4.362, 7.035, 12.946], [0.517, 6.892, 7.542], [3.193, 1.936, 9.667], [4.535, 4.811, 15.879], [0.481, 6.482, 5.968], [0.49, 7.967, 5.182], [2.345, 2.781, 5.249], [3.814, 0.568, 5.389], [5.864, 9.049, 10.129], [2.288, 7.682, 11.528], [9.124, 1.93, 10.238], [2.765, 4.144, 6.105], [6.256, 7.944, 6.61], [7.62, 4.207, 10.081], [6.884, 8.505, 13.889], [8.501, 5.274, 7.846], [5.994, 0.369, 12.153], [6.557, 0.323, 5.272], [7.849, 10.387, 6.203], [7.759, 7.314, 13.239], [1.65, 8.607, 9.229], [1.267, 0.123, 5.077], [0.856, 2.839, 9.063], [5.297, 0.058, 7.56], [2.272, 2.344, 8.42], [1.971, 1.234, 7.29], [5.749, 4.013, 6.786], [7.004, 6.656, 5.991], [9.29, 8.806, 10.901], [10.812, 2.365, 23.215], [2.812, 6.492, 17.771], [8.052, 4.348, 19.791], [6.172, 4.944, 18.324], [10.516, 10.062, 18.727], [4.414, 4.113, 23.642], [2.971, 7.612, 22.12], [5.562, 5.862, 23.208], [2.37, 0.646, 16.806], [7.209, 3.537, 17.344], [4.476, 4.292, 17.448], [10.81, 5.864, 23.224], [6.812, 5.863, 21.623], [6.854, 0.612, 23.589], [3.651, 2.413, 19.159], [2.958, 4.163, 19.945], [9.662, 7.615, 23.65], [2.464, 9.297, 17.637], [9.665, 0.621, 23.65], [2.762, 0.634, 19.86], [9.663, 4.112, 23.645], [5.56, 9.359, 23.214], [1.57, 9.333, 19.554], [1.561, 9.357, 21.638], [7.962, 9.002, 17.918], [10.753, 3.112, 17.508], [7.212, 1.014, 17.533], [1.605, 4.115, 23.588], [2.923, 7.723, 19.976], [2.143, 2.596, 17.742], [10.832, 4.79, 18.719], [4.089, 9.361, 21.826], [8.115, 7.552, 20.061], [6.005, 5.588, 15.958], [4.21, 8.039, 18.006], [9.341, 2.365, 21.826], [1.605, 0.614, 23.588], [8.227, 7.614, 22.117], [10.334, 4.125, 15.856], [4.413, 7.612, 23.641], [10.812, 9.363, 23.226], [1.959, 5.905, 19.432], [9.34, 9.366, 21.839], [4.086, 5.862, 21.825], [9.147, 10.612, 17.427], [1.568, 2.363, 21.633], [5.797, 6.903, 18.495], [7.849, 0.477, 19.991], [1.56, 5.867, 21.637], [4.092, 2.361, 21.832], [6.854, 4.119, 23.589], [7.522, 2.339, 19.273], [4.414, 0.61, 23.645], [9.204, 6.096, 19.254], [4.254, 1.383, 17.413], [9.356, 2.124, 18.412], [3.204, 5.451, 15.293], [8.228, 0.615, 22.122], [10.896, 7.314, 19.262], [9.339, 5.865, 21.836], [6.853, 7.609, 23.584], [5.936, 1.973, 16.342], [8.225, 4.115, 22.117], [6.914, 9.187, 19.566], [5.56, 2.362, 23.221], [8.315, 6.067, 17.476], [6.814, 2.369, 21.638], [10.882, 1.208, 16.442], [1.604, 7.614, 23.598], [6.815, 9.358, 21.632], [2.976, 4.112, 22.116], [2.977, 0.611, 22.118], [5.598, 3.07, 19.313], [5.08, 8.495, 16.227], [8.156, 4.561, 15.591], [3.583, 2.03, 12.327], [4.699, 3.366, 15.054], [6.822, 6.291, 12.362], [2.565, 5.099, 10.534], [5.657, 2.51, 13.175], [2.946, 0.403, 15.024], [1.02, 6.995, 16.046], [7.289, 7.859, 16.223], [2.066, 3.376, 14.281], [5.74, 0.719, 14.804], [8.314, 0.403, 13.828], [5.083, 9.465, 19.054], [2.419, 8.153, 14.169], [4.528, 9.439, 14.399], [9.004, 9.532, 15.735]]}, "notes_on_the_results": {"known_limit": "Where our DFT code holds a lanthanide's 4f shell in the core, it uses pslibrary's PAW files with an added f projector. That projector was set by agreement with VASP, so a repeat in VASP isn't wholly independent. "}, "run_times": ["melt and quench of 2 cells with the learned potential PET-MAD, 64 runs (162 atoms): 2,044 to 5,319 s each on 4 vCPUs (AMD EPYC, Intel Xeon).", "r²SCAN relaxation in our DFT code, 128 runs (162 atoms): 120 to 1,355 s each on 16 vCPUs (AMD EPYC, Intel Xeon).", "HSE06 single point in our DFT code, 4 runs (162 atoms): 487 to 841 s each on 16 vCPUs (AMD EPYC)."]}